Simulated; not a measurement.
{"formula": "Li2HgGeF8", "space_group": "C2/m", "property": "electric field gradients and quadrupole couplings", "method": {"name": "r²SCAN", "program": "dft", "known_error": "These runs use's own PAW data, which differ from the ground state's."}, "notes": ["The gradients are for atoms at rest. Vzz is the tensor's principal value of largest size. A coupling is the size of eQVzz/h, for the isotope's tabulated quadrupole moment Q (Stone, IAEA, INDC(NDS)-0833, 2021). A site's number counts its element's sites in the structure's order.", "Spin–orbit coupling is left out, which can move the gradients at and beside Hg. In our tests it moved some heavy elements' by next to nothing, and Bi's in Bi₂Se₃ by over half.", "We haven't compared a gradient at Hg with measurement, so the known error doesn't cover it.", "The remaining notes are on the crystal's structure and ground state.", "The gap of a halide in r²SCAN is typically 25 to 35% too narrow, by our tests."], "values": {"sites": {"Li": {"Vzz_1e21_V_per_m2": 0.074, "asymmetry": 0.4, "isotope": "7Li", "quadrupole_coupling_size_MHz": 0.071, "highest_NQR_line_MHz": 0.037}, "Hg": {"Vzz_1e21_V_per_m2": -38.4, "asymmetry": 0.75, "Vzz_axis": "along a (towards a neighbouring F)", "isotope": "201Hg", "quadrupole_coupling_size_MHz": 360, "highest_NQR_line_MHz": 196}, "Ge": {"Vzz_1e21_V_per_m2": -4.99, "asymmetry": 0.06, "isotope": "73Ge", "quadrupole_coupling_size_MHz": 23.6, "highest_NQR_line_MHz": 3.94}, "F1": {"Vzz_1e21_V_per_m2": 14.7, "asymmetry": 0.25}, "F2": {"Vzz_1e21_V_per_m2": 13.1, "asymmetry": 0.19}, "F3": {"Vzz_1e21_V_per_m2": 13.1, "asymmetry": 0.35}}}, "structure": {"cell": {"a": 6.584, "b": 6.354, "c": 6.864, "beta": 94.48}, "sites": [["Li", "4i", 0.4773, 0, 0.7525], ["Hg", "2a", 0, 0, 0], ["Ge", "2c", 0, 0, 0.5], ["F", "4i", 0.2706, 0, 0.5117], ["F", "4i", 0.3135, 0, -0.0017], ["F", "8j", 0.0082, 0.2004, 0.6898]], "relaxed_in": "r²SCAN", "starting_structure": "a calculated one from the Alexandria database"}, "ground_state": {"method": "r²SCAN", "program": "dft", "energy_above_hull_meV_per_atom": 49, "magnetic_order": "none"}, "run_times": {"this_property": ["r²SCAN single point with electric field gradients (12 atoms, 256 k-points): 32 s on 4 vCPUs (Intel Xeon)."]}}